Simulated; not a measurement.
{"material": "amorphous SiO₂/largely crystalline HfO₂ with an oxide layer of 75% V and 25% Sn", "family": "dipole layers between amorphous silica and largely crystalline hafnia", "design": {"dopant": "Sn", "codopant": "V", "share": 75}, "added_cations_1e14_per_cm2": {"Sn": 1.81, "V": 5.44}, "method": "Learned potentials made this structure. NEP89 quenched the two films, and PET-MAD relaxed them, and then, with every mass set to 25 u, melted the middle of the stack at 5000 K, held it at 3200 K for 4.5 ps, cooled it to 1400 K in 9 ps and then to 100 K, and relaxed it. r²SCAN at 500 eV (PAW, Γ point, dipole correction) then relaxed it for up to 12 steps, towards 0.12 eV/Å. Atoms tagged 0 stayed where the potentials put them, and those tagged 2 moved as one body. The undoped stacks' and crystalline oxides' values were calculated beforehand in the DFT code, with the same PAW files. A threshold shift is the vacuum step of a blank, which is the same stack with a layer of HfO₂, less this stack's.", "check_against_measurements": "This method missed its check: for six elements, differences between mean shifts were 0.32 V off, where 0.25 was allowed and predicting no change gives 0.44. That supports a large change's direction, and not its size. The other quantities are unchecked. No measured shift was compared for Sn. No measured shift was compared for V.", "limits": "There is no silicon channel, gate metal or fixed charge, and the layer was put at the interface by hand. The potentials have no explicit long-range electrostatics. PET-MAD's energies favour large dipoles more than r²SCAN's do, so it probably exaggerates differences between layers. The slab's free faces can set its gap. The melt's height is fixed by an assumed volume for each oxide, which the added thickness mostly repeats.", "note": "This is one small glass. Its step scatters from glass to glass by 0.6 to 1.2 V, depending on the layer, so only the mean of many is a prediction. A state's shares are as the DFT code divides it among the atoms, and another division would give other shares.", "zero_of_the_shifts": "The blank only adds HfO₂ to HfO₂, which should shift nothing, yet its vacuum step lies 0.26 ± 0.05 V from that of the stack with no layer, for an unknown cause. So the zero of these shifts is unsure by about that much, and those from the blank were mostly more negative than the measured ones. This layer's mean shift is negative from the blank and positive from the stack with no layer, so the calculation doesn't show which way it moves a threshold.", "threshold_shift_of_all_cells_V": {"mean": -0.144, "standard_error": 0.078, "cells": 119, "mean_from_the_stack_with_no_layer": 0.134}, "r2SCAN": {"vacuum_step_hafnia_less_silica_eV": -1.267, "slab_gap_eV": 1.828, "highest_filled_state_shares": {"Si": 0.0, "O": 0.96, "Hf": 0.02, "V": 0.01, "Sn": 0.02}, "lowest_empty_state_shares": {"Si": 0.02, "O": 0.22, "Hf": 0.0, "V": 0.75, "Sn": 0.0}, "threshold_shift_V": -1.134, "largest_force_left_eV_per_angstrom": 0.466, "dopants": {"Sn": {"effective_coordination_number": 5.05, "oxygen_bond_angstrom": 2.045, "share_of_its_oxygens_on_Si": 0.1, "share_of_its_oxygens_on_Hf": 0.8}, "V": {"effective_coordination_number": 3.66, "oxygen_bond_angstrom": 1.706, "share_of_its_oxygens_on_Si": 0.39, "share_of_its_oxygens_on_Hf": 0.43}}, "Si_O_Si_bridges": 43, "oxygens_on_one_Si": 10, "O_O_bonds": 0}, "structure_from_the_learned_potentials": {"cell_angstrom": [10.5, 10.5, 30.0], "elements": "Si O O O O O Si Si Si O O Si O O O O Si O Si O O Si Si O O O Si O O Si O O Si Si O Si O Si O O Si Si Si O O O O O Si O O O O O O O O O Si O O O Si O Si O Si O O O Si O Hf Hf Hf O O O O O O O O O O O O Hf Hf Hf O O Hf Hf Hf O Hf Hf O Hf Hf O O O O O Hf O O O Hf Hf O Hf O O O Hf O Hf O O O O O O O O Hf O O O O O O Hf Hf Hf O Hf O O O O V O O O O O O Sn V O O Sn V O O O O O O V O O V O V O O", "tags": "111000101110100101011000000101000111100011001001010100101011011010010101222211222112211111121122212121211122111121112212211112222212212122211122111111111111111111111111111", "positions_angstrom": [[8.783, 6.156, 11.302], [9.124, 5.38, 9.936], [6.49, 1.084, 10.314], [1.648, 9.165, 5.71], [3.771, 7.743, 5.332], [7.476, 1.032, 5.973], [1.952, 5.101, 13.488], [8.667, 5.42, 8.386], [2.682, 7.804, 15.069], [4.429, 10.436, 12.342], [4.121, 4.964, 11.155], [5.131, 8.196, 6.119], [7.313, 6.836, 11.145], [7.151, 5.95, 8.266], [3.136, 3.356, 7.275], [3.41, 8.848, 14.07], [9.757, 3.975, 6.364], [5.754, 4.009, 13.184], [4.71, 3.02, 7.247], [8.053, 2.377, 12.774], [2.047, 4.437, 9.419], [0.182, 9.459, 6.326], [2.316, 7.725, 6.028], [6.136, 0.165, 7.995], [9.752, 8.157, 5.989], [8.655, 4.036, 7.552], [6.038, 0.501, 6.436], [2.142, 1.21, 11.588], [9.465, 2.635, 5.559], [2.691, 5.49, 10.541], [4.958, 1.707, 6.309], [1.26, 6.576, 5.609], [10.224, 6.617, 6.174], [3.326, 0.103, 11.187], [3.145, 3.954, 13.368], [5.748, 2.513, 10.246], [5.2, 9.183, 18.577], [5.891, 5.716, 7.277], [1.317, 1.88, 8.577], [0.708, 3.971, 7.081], [5.726, 10.394, 9.513], [4.332, 3.846, 12.301], [0.189, 0.71, 8.736], [9.818, 6.382, 7.745], [7.884, 9.245, 12.056], [0.458, 9.828, 7.902], [9.933, 0.17, 5.61], [6.843, 3.641, 10.719], [9.016, 1.282, 6.326], [1.703, 5.506, 11.878], [6.062, 6.858, 6.103], [10.442, 0.361, 10.279], [9.345, 1.273, 7.947], [4.539, 5.926, 8.169], [4.122, 0.137, 9.766], [2.402, 7.455, 7.639], [9.81, 7.314, 11.792], [9.585, 5.311, 5.436], [0.997, 0.016, 11.463], [3.15, 6.962, 9.935], [4.741, 8.423, 7.69], [7.692, 1.478, 15.259], [4.807, 9.304, 13.433], [5.104, 2.772, 8.792], [6.692, 8.285, 11.482], [5.697, 9.625, 5.613], [1.774, 3.389, 8.146], [8.689, 4.984, 12.436], [5.662, 4.224, 6.678], [2.479, 6.455, 14.224], [3.788, 7.325, 8.445], [6.148, 8.953, 10.108], [4.417, 4.476, 24.228], [7.917, 9.729, 24.246], [6.167, 1.812, 23.131], [7.917, 0.697, 22.854], [1.309, 8.47, 15.669], [0.908, 8.018, 18.528], [6.169, 8.435, 24.615], [4.418, 3.224, 22.643], [7.921, 8.478, 22.661], [2.283, 2.736, 16.56], [2.641, 7.263, 20.972], [6.165, 5.624, 24.661], [6.164, 0.378, 24.667], [2.804, 1.944, 21.073], [7.494, 4.443, 15.21], [9.352, 6.05, 19.0], [4.528, 8.358, 20.518], [7.703, 3.542, 20.491], [5.994, 4.469, 20.748], [4.417, 0.696, 22.846], [8.18, 3.709, 17.1], [0.686, 3.735, 20.648], [4.417, 9.731, 24.243], [0.917, 0.698, 22.847], [0.917, 4.478, 24.233], [4.101, 2.846, 17.144], [4.42, 8.476, 22.66], [6.334, 0.592, 19.256], [7.916, 4.476, 24.232], [0.77, 5.453, 19.468], [2.667, 0.381, 24.664], [7.814, 4.756, 18.752], [6.216, 7.305, 21.04], [2.702, 4.466, 20.667], [2.669, 7.066, 23.14], [9.664, 3.184, 24.607], [6.154, 0.475, 17.15], [9.881, 2.632, 17.125], [4.43, 3.327, 20.497], [1.074, 8.546, 20.538], [9.67, 8.437, 24.617], [7.797, 8.551, 20.529], [0.994, 2.39, 19.152], [9.738, 7.618, 20.936], [7.918, 5.952, 22.848], [9.666, 1.815, 23.135], [2.299, 10.246, 17.638], [9.669, 7.068, 23.142], [2.669, 5.625, 24.661], [6.04, 9.796, 20.76], [2.935, 9.684, 20.418], [9.584, 2.178, 20.869], [4.102, 4.187, 18.578], [2.668, 3.185, 24.599], [0.913, 3.224, 22.649], [9.668, 0.38, 24.668], [2.667, 1.814, 23.13], [7.917, 3.225, 22.646], [4.999, 2.091, 15.153], [9.667, 5.625, 24.661], [0.919, 5.949, 22.847], [9.366, 4.752, 20.704], [0.918, 8.475, 22.66], [9.708, 1.225, 18.894], [0.917, 9.731, 24.242], [6.168, 7.067, 23.14], [6.166, 3.183, 24.6], [2.379, 0.844, 19.473], [2.089, 5.512, 17.07], [7.84, 2.218, 18.772], [4.419, 5.95, 22.843], [2.667, 8.437, 24.613], [7.445, 3.759, 12.379], [0.148, 10.034, 12.745], [6.164, 1.946, 20.85], [10.169, 10.243, 17.361], [5.534, 8.107, 12.595], [8.222, 10.325, 19.521], [8.145, 7.57, 18.9], [2.681, 5.64, 18.958], [6.248, 0.82, 15.512], [0.795, 4.474, 14.426], [9.682, 5.218, 17.1], [0.823, 4.111, 16.429], [5.9, 3.815, 15.205], [3.692, 7.755, 16.343], [4.297, 1.644, 18.846], [9.138, 8.303, 14.274], [4.598, 2.503, 11.417], [4.655, 4.721, 15.694], [6.191, 3.219, 16.925], [1.005, 9.243, 17.249], [6.262, 7.135, 16.959], [2.165, 9.42, 11.064], [9.407, 8.747, 12.798], [4.23, 6.907, 18.967], [4.952, 7.776, 17.544], [0.537, 10.422, 19.927], [5.857, 9.89, 14.511]]}, "structure_after_r2SCAN": {"cell_angstrom": [10.5, 10.5, 30.0], "elements": "Si O O O O O Si Si Si O O Si O O O O Si O Si O O Si Si O O O Si O O Si O O Si Si O Si O Si O O Si Si Si O O O O O Si O O O O O O O O O Si O O O Si O Si O Si O O O Si O Hf Hf Hf O O O O O O O O O O O O Hf Hf Hf O O Hf Hf Hf O Hf Hf O Hf Hf O O O O O Hf O O O Hf Hf O Hf O O O Hf O Hf O O O O O O O O Hf O O O O O O Hf Hf Hf O Hf O O O O V O O O O O O Sn V O O Sn V O O O O O O V O O V O V O O", "tags": "111000101110100101011000000101000111100011001001010100101011011010010101222211222112211111121122212121211122111121112212211112222212212122211122111111111111111111111111111", "positions_angstrom": [[8.76, 6.095, 11.312], [9.133, 5.375, 9.927], [6.449, 1.031, 10.322], [1.648, 9.165, 5.71], [3.771, 7.743, 5.332], [7.476, 1.032, 5.973], [1.856, 4.954, 13.348], [8.667, 5.42, 8.386], [2.595, 7.65, 14.88], [4.36, 10.394, 12.263], [4.07, 4.942, 11.084], [5.131, 8.196, 6.119], [7.285, 6.766, 11.151], [7.151, 5.95, 8.266], [3.136, 3.356, 7.275], [3.293, 8.748, 13.913], [9.757, 3.975, 6.364], [5.635, 3.943, 13.047], [4.71, 3.02, 7.247], [8.03, 2.274, 12.858], [2.018, 4.453, 9.372], [0.182, 9.459, 6.326], [2.316, 7.725, 6.028], [6.136, 0.165, 7.995], [9.752, 8.157, 5.989], [8.655, 4.036, 7.552], [6.038, 0.501, 6.436], [2.091, 1.194, 11.545], [9.465, 2.635, 5.559], [2.651, 5.492, 10.489], [4.958, 1.707, 6.309], [1.26, 6.576, 5.609], [10.224, 6.617, 6.174], [3.259, 0.09, 11.108], [3.043, 3.816, 13.219], [5.768, 2.493, 10.246], [5.191, 8.94, 18.251], [5.891, 5.716, 7.277], [1.317, 1.88, 8.577], [0.708, 3.971, 7.081], [5.693, 10.359, 9.496], [4.247, 3.773, 12.174], [0.189, 0.71, 8.736], [9.818, 6.382, 7.745], [7.834, 9.188, 12.031], [0.458, 9.828, 7.902], [9.933, 0.17, 5.61], [6.842, 3.57, 10.842], [9.016, 1.282, 6.326], [1.608, 5.43, 11.768], [6.062, 6.858, 6.103], [10.389, 0.365, 10.27], [9.345, 1.273, 7.947], [4.539, 5.926, 8.169], [4.077, 0.079, 9.701], [2.402, 7.455, 7.639], [9.745, 7.281, 11.839], [9.585, 5.311, 5.436], [0.942, 0.004, 11.447], [3.135, 6.974, 9.929], [4.741, 8.423, 7.69], [7.542, 1.418, 15.426], [4.696, 9.223, 13.313], [5.104, 2.772, 8.792], [6.659, 8.224, 11.436], [5.697, 9.625, 5.613], [1.774, 3.389, 8.146], [8.735, 4.884, 12.394], [5.662, 4.224, 6.678], [2.405, 6.308, 14.054], [3.788, 7.325, 8.445], [6.116, 8.901, 10.065], [4.301, 4.078, 23.953], [7.801, 9.33, 23.971], [6.051, 1.414, 22.856], [7.801, 0.298, 22.579], [1.176, 8.23, 15.45], [0.756, 7.66, 18.265], [6.052, 8.036, 24.34], [4.302, 2.825, 22.368], [7.804, 8.08, 22.386], [2.318, 2.458, 16.343], [2.528, 6.868, 20.621], [6.049, 5.225, 24.386], [6.048, -0.021, 24.392], [2.58, 1.632, 20.829], [7.473, 4.231, 14.76], [9.282, 5.664, 18.722], [4.433, 8.023, 20.251], [7.621, 3.175, 20.203], [5.909, 4.092, 20.45], [4.301, 0.298, 22.571], [8.121, 3.37, 16.718], [0.619, 3.339, 20.37], [4.3, 9.332, 23.968], [0.8, 0.299, 22.572], [0.801, 4.079, 23.958], [4.111, 2.384, 17.005], [4.303, 8.077, 22.384], [6.207, 0.273, 19.024], [7.799, 4.078, 23.956], [0.7, 4.998, 19.128], [2.551, -0.018, 24.389], [7.805, 4.337, 18.446], [6.095, 6.953, 20.758], [2.608, 4.138, 20.452], [2.552, 6.668, 22.865], [9.547, 2.786, 24.331], [5.491, 0.653, 16.898], [9.831, 2.324, 16.875], [4.311, 2.976, 20.273], [0.946, 8.187, 20.27], [9.554, 8.038, 24.342], [7.691, 8.178, 20.242], [0.875, 1.999, 18.87], [9.628, 7.237, 20.656], [7.801, 5.553, 22.573], [9.55, 1.416, 22.86], [2.168, 9.942, 17.401], [9.552, 6.669, 22.866], [2.553, 5.226, 24.386], [5.916, 9.448, 20.503], [2.805, 9.316, 20.187], [9.445, 1.789, 20.56], [3.972, 3.807, 18.355], [2.552, 2.786, 24.324], [0.796, 2.826, 22.374], [9.552, -0.019, 24.393], [2.551, 1.415, 22.854], [7.8, 2.826, 22.371], [4.922, 2.15, 14.86], [9.551, 5.226, 24.386], [0.802, 5.551, 22.572], [9.295, 4.375, 20.454], [0.801, 8.076, 22.384], [9.561, 0.88, 18.606], [0.801, 9.333, 23.967], [6.052, 6.668, 22.864], [6.05, 2.784, 24.325], [2.233, 0.478, 19.261], [2.076, 5.236, 16.852], [7.668, 1.833, 18.422], [4.302, 5.551, 22.567], [2.551, 8.039, 24.338], [7.459, 3.698, 12.555], [0.093, 10.023, 12.731], [6.088, 1.576, 20.609], [10.004, 9.914, 17.089], [5.468, 8.043, 12.514], [8.073, 9.953, 19.216], [8.031, 7.162, 18.641], [2.637, 5.331, 18.754], [6.028, 0.844, 15.286], [0.722, 4.281, 14.271], [9.603, 4.879, 16.78], [0.817, 3.82, 16.243], [5.742, 3.974, 14.998], [3.594, 7.616, 16.151], [4.14, 1.312, 18.792], [9.037, 8.338, 14.284], [4.511, 2.438, 11.301], [4.733, 5.18, 15.21], [5.967, 3.406, 16.675], [0.86, 8.94, 17.038], [6.248, 7.03, 16.568], [2.094, 9.408, 11.012], [9.353, 8.733, 12.801], [4.211, 6.602, 18.666], [4.921, 7.521, 17.264], [0.39, 10.036, 19.656], [5.744, 9.844, 14.397]]}, "run_times": ["melt and quench of 2 cells with the learned potential PET-MAD, 64 runs (171 atoms): 2,137 to 6,844 s each on 4 vCPUs (AMD EPYC, Intel Xeon).", "r²SCAN relaxation, 128 runs (171 atoms): 112 to 1,856 s each on 16 vCPUs (AMD EPYC, Intel Xeon).", "HSE06 single point, 4 runs (171 atoms): 634 to 1,281 s each on 16 vCPUs (AMD EPYC, Intel Xeon)."]}